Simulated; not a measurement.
{"title": "Selective deposition: binding and first reactions of BuPO₃H₂ [butylphosphonic acid] on Si(100)-(2×1), with one H on each dimer atom", "notation": "A star marks what is bound to the surface.", "series": [{"series": "Selective deposition: BuPO₃H₂ [butylphosphonic acid] on each surface", "what_changes": "the surface"}, {"series": "Selective deposition: each inhibitor on Si(100)-(2×1), with one H on each dimer atom", "what_changes": "the inhibitor"}], "method": {"slab": "The slab was cut from the bulk crystal, with 7 atomic layers and an H-capped back. The lowest 2 layers and their H are held. For this record DFT relaxed all but the 32 held atoms of the slab's 80 (Si₅₆H₂₄), in a periodic cell of 10.87 by 10.87 Å at 90° (1.18 nm²) that is 32.5 Å high.", "dft": "Plane-wave PAW DFT, with a cutoff of 540 eV (around which the plane waves fade out), a 2×2 mesh of k-points shifted from Γ by 0.5 and 0.5 of a step, Gaussian smearing of 0.01 eV and a dipole correction. Each gas is one molecule in a box, at the same cutoff. Structures were converged on r²SCAN+rVV10's own forces, to 0.03 eV/Å unless a doubt says otherwise, by our optimiser, in which a learned potential only chooses the next point. Each energy is then a single point with a search for lower electronic states, magnetic ones included. The values in HSE06-D3(BJ), optB88-vdW, rev-vdW-DF2 and ωB97M-V are such single points on r²SCAN+rVV10's structures, and not those methods' own minima or saddles.", "search_for_poses": "Poses of the whole molecule were proposed by the learned potential PET-MAD-S 1.6.0 and another learned potential, from 240 starts and by brief heating. DFT relaxed 6 of the lowest. The bound state is the lowest that stayed whole, of those and of the reactions' own starts, and a lower one may exist.", "search_for_reactions": "The sorts of reaction were chosen by rule, from the molecule's groups and the face's sites. Each was searched with the potential PET-MAD (PET-MAD-S 1.6, learned from r²SCAN without spin), with D3(BJ) added, from many docked starts at a few sites of each kind and from the lowest poses, by climbing from half-made bonds and by driving them. A second search with a learned potential proposed further paths. DFT followed the likeliest paths of the likeliest sorts, going by their tops and by how firmly their products are held. A product is its own path's, and a lower one may lie at another site. A saddle has a negative curvature in DFT, and was followed down on both sides. No barrier was searched for between the gas, the bound state and a path's own start. A lower path, or another reaction altogether, may exist.", "warnings": "The optimiser's points go through the program's interface for dynamics, which can warn of a trajectory's energy whenever the search jumps to an unrelated structure. A real change of electronic state at a given structure shows against its single point, and is then listed as a doubt.", "states": "All of these are r²SCAN+rVV10's, unless a key names another method. An atom's number is its place in the cell, and a bonded neighbour is any atom within about 1.3 times the sum of the covalent radii, which at a saddle can be a mere contact. Energies count from the surface before the step, with any arriving gas far away. An imaginary wavenumber is from DFT's curvature along a direction that the optimiser's model gave, so its size is a lower limit. Bader's charges are left out where their basins were doubtful, and on a slab with covalent bonds between like atoms, where their signs can mislead. Löwdin's are on another scale, and are too positive by the electrons that their orbitals miss, as their mean shows. A slab's gap and edges are those of the whole thin slab at its k-points, surface states and underside included, so they aren't the material's own. Those points omit Γ, so they can overstate even the slab's gap, and serve only to compare states. Where a molecule has no bound empty level, its LUMO is a state of its box. The dipole is the whole cell's, and is positive where its positive end is on top. Lists of vibrations hold the other atoms still, and so can give a smaller imaginary one. Positions are those of the molecule and the atoms that hold it, with the vacuum along +z."}, "known_errors": ["This method's transition states missed our check against measurements: r²SCAN+rVV10 put 18 of 19, mostly of small molecules on silicon and metals, lower against the gas than experiments do, and was off by 0.38 eV on average (76% of their mean size, or 3.7 decades in a rate at 250 °C), and rev-vdW-DF2 by 0.30 eV (59%). A second check judged r²SCAN+rVV10's mean errors by pass marks that we fixed beforehand. Its measurements are mostly of small molecules, and its desorptions mostly of weakly bound ones, near 200 K. The 55 free-energy barriers to desorption from metals were 22% off, mostly too high, which passes, but is no better than guessing one value for all (rev-vdW-DF2 was 30% off, mostly too low, and misses). Without Au and Ag r²SCAN+rVV10's error is 32%, which would miss. The 31 on bare oxides and graphite were 18% off, which passes (rev-vdW-DF2 was 29% off, and misses). The 20 prefactors of desorption were 1.5 decades off, mostly too high, which only just passes, but is no better than guessing one value for all. The 16 free-energy barriers to a first reaction on metals were 26% off, mostly too low, which misses (rev-vdW-DF2 was 26% off, mostly too low, and misses). The 14 free-energy barriers to a layer's decomposition on metals were 51% off, mostly too high, which misses, and is no better than guessing one value for all (rev-vdW-DF2 was 50% off, and misses). The worst was four times too high, in a perfect layer that left its fragments no free site, and 3 more layers gave no value. The 10 chances that a precursor reacts at a collision were 4.2 decades off, too high in 8, which misses, and is no better than guessing one value for all (rev-vdW-DF2 was 4.0 decades off, too high in 8, and misses). About half of those references are our estimates from the dose that saturates a face, whereas the calculation is for its best site. The 12 chances that H₂ or CH₄ reacts at a collision with a metal were 1.6 decades off, too high in 12, which passes (rev-vdW-DF2 was 1.0 decades off, too high in 10, and passes). The 43 full layers' densities were 27% off, which misses. On metals the outcome was right for 42 of 43 molecules that react on heating, and 18 of 27 that leave whole, which misses. Another 5 of its slowest cases hadn't ended. No rate was checked for a precursor of Mo, Ru or Hf, on a native oxide, or for any precursor on a layer.", "In r²SCAN+rVV10, 39 bound states moved by 0.02 eV on average (1% of the binding), and by 0.2 eV at most. The tops of 34 fastest reactions moved by 0.11 eV (11% of the barrier): four were lower by 0.1 to 0.5 eV, and three were higher, the worst by 0.8 and 1.2 eV. Once a slower reaction's top fell by 0.5 eV, which made it the fastest. Both searches share their potentials and their rules for sites, so they can miss the same path.", "Outside the rates, energies are electronic ones, extrapolated to no smearing, with no zero-point, thermal or entropy terms and no spin–orbit coupling. They hold for this slab and coverage, and the slab's size wasn't varied for this case.", "The face is one ideal slab, without steps, defects or impurities other than any that its description names, and it carries one such molecule in each cell.", "These are calculated steps on ideal slabs, and no forecast of whether or where a film grows, even where the methods agree. A rule that we built on such steps called 22 of 50 published cases of selective deposition rightly (44%), where always saying “no selectivity” gets 25.", "Our H-terminated Si(100) is taken to keep all its H, but a dimer's loss of H₂ costs only 2.2 eV on average in r²SCAN+rVV10. So a hot face has some bare dimers, whose reactions are left out, and can outweigh those that are given."], "doubts": ["This is the flat monohydride, whereas a wafer that was last cleaned in HF is rougher and richer in H."], "binding": {"value": {"quantity": "adsorption energy, which is negative where it binds. With its sign turned it's the barrier to desorption, if none lies in the way of adsorption", "eV": {"r²SCAN+rVV10": -0.67, "HSE06-D3(BJ)": -0.8, "optB88-vdW": -0.83, "rev-vdW-DF2": -0.65, "ωB97M-V": -0.8}, "agreement": "The slab's 5 methods with dispersion agree on the sign, and span 0.18 eV, or 27% of r²SCAN+rVV10's value."}, "relaxed_poses_above_the_lowest_in_r²SCAN+rVV10_eV": "0.00, 0.01, 0.04, 0.05, 0.05, 0.05. These are the relaxations' own energies, before any search for a lower magnetic state.", "held_by": "2 dihydrogen bonds between its H and the face's H", "shortest_distances_Å": {"its H to the face's H": 1.7}, "states": {"the surface alone": {"bonded_neighbours_Å": {"H74": "Si50 1.49", "H75": "Si51 1.49"}, "loewdin_charges_e": {"H74": -0.04, "H75": -0.04, "mean of all atoms": 0.04}, "gap_eV": {"r²SCAN+rVV10": 1.69, "HSE06-D3(BJ)": 2.12}, "band_edges_from_the_vacuum_eV": {"r²SCAN+rVV10": {"highest_filled": -5.24, "lowest_empty": -3.56}, "HSE06-D3(BJ)": {"highest_filled": -5.49, "lowest_empty": -3.37}}, "dipole_e_Å": 0.04}, "the free molecule": {"bonded_neighbours_Å": {"P85": "O86 1.47, O87 1.60, O88 1.60, C84 1.79", "H98": "O87 0.96", "H99": "O88 0.96"}, "loewdin_charges_e": {"P85": 2.02, "H98": 0.45, "H99": 0.45, "mean of all atoms": 0.05}, "homo_lumo_gap_eV": {"r²SCAN+rVV10": 6.79, "HSE06-D3(BJ)": 7.35}}, "the bound molecule": {"bonded_neighbours_Å": {"H74": "Si50 1.50", "H75": "Si51 1.50", "P85": "O86 1.48, O88 1.59, O87 1.60, C84 1.79", "H98": "O87 0.97", "H99": "O88 0.97"}, "loewdin_charges_e": {"H74": -0.09, "H75": -0.11, "P85": 2.01, "H98": 0.42, "H99": 0.42, "mean of all atoms": 0.04}, "gap_eV": {"r²SCAN+rVV10": 1.68, "HSE06-D3(BJ)": 2.11}, "dipole_e_Å": 0.23}}, "vibrations": {"method": "r²SCAN+rVV10, harmonic, with imaginary wavenumbers written as negative", "moving_atoms": "C4H11O3P", "zero_point_energy_less_the_reactants_eV": 0.03, "wavenumbers_per_cm": [3702, 3632, 3096, 3087, 3077, 3051, 3026, 3022, 3016, 3006, 2992, 1499, 1490, 1484, 1474, 1434, 1400, 1379, 1334, 1330, 1304, 1255, 1233, 1220, 1110, 1073, 1065, 1037, 1028, 1018, 920, 901, 898, 870, 767, 765, 722, 487, 455, 443, 407, 360, 326, 295, 261, 257, 229, 165, 118, 105, 102, 96, 66, 48, 46, 33, 23]}, "positions_Å": "Si50 5.96 7.64 14.92; Si51 2.20 11.41 14.92; H74 5.67 8.05 16.34; H75 2.57 11.14 16.34; C81 -1.04 4.48 18.63; C82 -0.51 5.88 18.93; C83 0.80 6.17 18.22; C84 1.37 7.54 18.60; P85 2.80 8.02 17.64; O86 2.62 8.06 16.17; O87 3.28 9.42 18.23; O88 3.90 7.00 18.17; H89 -1.18 4.35 17.55; H90 -0.33 3.72 18.96; H91 -1.99 4.30 19.12; H92 -0.38 6.00 20.01; H93 -1.26 6.63 18.63; H94 1.53 5.39 18.46; H95 0.64 6.13 17.14; H96 0.63 8.33 18.45; H97 1.66 7.57 19.66; H98 3.13 10.13 17.59; H99 4.71 7.05 17.64"}, "reactions": [{"sort": "coupling of its O–H with the face's Si–H, which frees H₂", "equation": "Si–H* + BuPO₃H₂ → Si–O₂P(OH)Bu* + H₂", "reacting_bonds": {"where_the_path's_search_began": "at a SiH bonded to three Si, with that group's own hydrogen, and the acid's other O binding", "bonds_to_form": ["H75–H98", "O86–Si51"], "bonds_to_break": ["Si51–H75", "O87–H98"]}, "outcome": "One saddle was found on the path. The product has a lower form, which DFT relaxed from another start, and the way to it wasn't calculated.", "values": [{"quantity": "barrier, from the bound molecule to the highest saddle", "eV": {"r²SCAN+rVV10": 0.83, "HSE06-D3(BJ)": 0.91, "optB88-vdW": 0.88, "rev-vdW-DF2": 0.82, "ωB97M-V": 1.15}, "agreement": "The slab's 5 methods with dispersion span 0.33 eV, or 40% of r²SCAN+rVV10's value."}, {"quantity": "energy of the highest saddle, from the reactants apart", "eV": {"r²SCAN+rVV10": 0.16, "HSE06-D3(BJ)": 0.11, "optB88-vdW": 0.04, "rev-vdW-DF2": 0.17, "ωB97M-V": 0.35}, "agreement": "The slab's 5 methods with dispersion agree on the sign, and span 0.31 eV, or 194% of r²SCAN+rVV10's value."}, {"quantity": "reaction energy with all the products on the surface, from the reactants apart", "eV": {"r²SCAN+rVV10": -1.05, "HSE06-D3(BJ)": -1.08, "optB88-vdW": -1.27, "rev-vdW-DF2": -1.06, "ωB97M-V": -1.1}, "agreement": "The slab's 5 methods with dispersion agree on the sign, and span 0.22 eV, or 21% of r²SCAN+rVV10's value."}, {"quantity": "reaction energy with the by-product in the gas, from the reactants apart", "eV": {"r²SCAN+rVV10": -1.0, "HSE06-D3(BJ)": -1.0, "optB88-vdW": -1.19, "rev-vdW-DF2": -0.99, "ωB97M-V": -1.03}, "agreement": "The slab's 5 methods with dispersion agree on the sign, and span 0.20 eV, or 20% of r²SCAN+rVV10's value."}, {"quantity": "the same, with the product in its settled form", "eV": {"r²SCAN+rVV10": -1.17, "HSE06-D3(BJ)": -1.19, "optB88-vdW": -1.36, "rev-vdW-DF2": -1.15, "ωB97M-V": -1.26}, "agreement": "The slab's 5 methods with dispersion agree on the sign, and span 0.21 eV, or 18% of r²SCAN+rVV10's value."}, {"quantity": "desorption energy of the by-product, which includes the surface's relaxation afterwards, with no barrier searched for", "eV": {"r²SCAN+rVV10": 0.06, "HSE06-D3(BJ)": 0.08, "optB88-vdW": 0.08, "rev-vdW-DF2": 0.07, "ωB97M-V": 0.07}, "agreement": "The slab's 5 methods with dispersion agree on the sign, and span 0.02 eV, about a value near zero."}], "notes": ["Where two minima follow each other on the path, the saddle between them wasn't located. They can differ in conformation or in bonding."], "states": [{"state": "the path's start", "is": "a minimum", "energy_eV": -0.63, "lengths_Å": {"H75–H98": 2.23, "O86–Si51": 3.58, "Si51–H75": 1.49, "O87–H98": 0.97}}, {"state": "intermediate 1", "is": "a minimum", "energy_eV": -0.67, "lengths_Å": {"H75–H98": 1.7, "O86–Si51": 3.6, "Si51–H75": 1.5, "O87–H98": 0.97}, "bonded_neighbours_Å": {"Si51": "H75 1.50, Si46 2.35, Si43 2.35, Si56 2.40", "H75": "Si51 1.50", "O86": "P85 1.48", "O87": "H98 0.97, P85 1.60", "H98": "O87 0.97"}, "loewdin_charges_e": {"Si51": 0.18, "H75": -0.11, "O86": -0.83, "O87": -0.71, "H98": 0.42, "mean of all atoms": 0.04}, "gap_eV": {"r²SCAN+rVV10": 1.68, "HSE06-D3(BJ)": 2.11}, "dipole_e_Å": 0.23}, {"state": "the saddle", "is": "a saddle", "energy_eV": 0.16, "lengths_Å": {"H75–H98": 1.07, "O86–Si51": 1.77, "Si51–H75": 1.73, "O87–H98": 1.16}, "angles_deg": {"Si51–H75–H98": 123, "O87–H98–H75": 163, "H75–Si51–O86": 85}, "imaginary_wavenumber_per_cm": 699, "bonded_neighbours_Å": {"Si51": "H75 1.73, O86 1.77, Si43 2.36, Si46 2.44, Si56 2.44", "H75": "Si51 1.73", "O86": "P85 1.55, Si51 1.77", "O87": "H98 1.16, P85 1.53", "H98": "O87 1.16"}, "loewdin_charges_e": {"Si51": 0.54, "H75": -0.21, "O86": -0.77, "O87": -0.71, "H98": 0.3, "mean of all atoms": 0.04}, "gap_eV": {"r²SCAN+rVV10": 1.59, "HSE06-D3(BJ)": 2.01}, "dipole_e_Å": 0.41}, {"state": "the path's end", "is": "a minimum", "energy_eV": -1.05, "lengths_Å": {"H75–H98": 0.75, "O86–Si51": 1.68, "Si51–H75": 5.42, "O87–H98": 2.53}, "bonded_neighbours_Å": {"Si51": "O86 1.68, Si46 2.34, Si43 2.36, Si56 2.41", "H75": "H98 0.75", "O86": "P85 1.59, Si51 1.68", "O87": "P85 1.47", "H98": "H75 0.75"}, "loewdin_charges_e": {"Si51": 0.58, "H75": 0.02, "O86": -0.77, "O87": -0.81, "H98": 0.05, "mean of all atoms": 0.04}, "gap_eV": {"r²SCAN+rVV10": 1.66, "HSE06-D3(BJ)": 2.09}, "dipole_e_Å": 0.12}, {"state": "the surface after the step", "is": "a minimum", "lengths_Å": {"O86–Si51": 1.68}, "bonded_neighbours_Å": {"Si51": "O86 1.68, Si46 2.34, Si43 2.36, Si56 2.41", "O86": "P85 1.59, Si51 1.68", "O87": "P85 1.47"}, "loewdin_charges_e": {"Si51": 0.58, "O86": -0.77, "O87": -0.81, "mean of all atoms": 0.04}, "gap_eV": {"r²SCAN+rVV10": 1.66, "HSE06-D3(BJ)": 2.09}, "band_edges_from_the_vacuum_eV": {"r²SCAN+rVV10": {"highest_filled": -5.08, "lowest_empty": -3.43}, "HSE06-D3(BJ)": {"highest_filled": -5.34, "lowest_empty": -3.25}}, "dipole_e_Å": 0.14}, {"state": "the leaving gas", "is": "a molecule of H₂", "lengths_Å": {"H75–H98": 0.74}, "bonded_neighbours_Å": {"H75": "H98 0.74", "H98": "H75 0.74"}, "loewdin_charges_e": {"H75": 0.04, "H98": 0.04, "mean of all atoms": 0.04}, "homo_lumo_gap_eV": {"r²SCAN+rVV10": 10.91, "HSE06-D3(BJ)": 11.49}}, {"state": "the settled product", "bonded_neighbours_Å": {"Si51": "O86 1.69, Si46 2.35, Si43 2.36, Si56 2.40", "O86": "P85 1.58, Si51 1.69", "O87": "P85 1.48"}, "loewdin_charges_e": {"Si51": 0.57, "O86": -0.76, "O87": -0.83, "mean of all atoms": 0.04}, "gap_eV": {"r²SCAN+rVV10": 1.64, "HSE06-D3(BJ)": 2.08}, "dipole_e_Å": 0.32}], "vibrations_at_its_top": {"method": "r²SCAN+rVV10, harmonic, with imaginary wavenumbers written as negative", "moving_atoms": "C4H12O3PSi", "zero_point_energy_less_the_reactants_eV": -0.08, "wavenumbers_per_cm": [3457, 3097, 3087, 3077, 3054, 3028, 3024, 3016, 3010, 2997, 1730, 1497, 1490, 1485, 1482, 1474, 1431, 1401, 1381, 1339, 1329, 1304, 1242, 1221, 1195, 1118, 1102, 1072, 1061, 1045, 1034, 1012, 996, 939, 901, 898, 791, 765, 722, 584, 574, 511, 483, 446, 407, 387, 363, 344, 290, 273, 262, 245, 212, 160, 129, 118, 112, 84, 69, 42, 33, 6, -708]}, "positions_Å": {"the saddle": "Si43 4.02 1.44 13.72; Si46 1.32 -1.21 13.75; Si51 2.31 0.57 15.09; Si56 0.48 2.17 14.96; H75 2.77 1.72 16.30; C81 0.77 -5.27 18.38; C82 0.92 -3.85 18.90; C83 2.04 -3.08 18.22; C84 2.08 -1.62 18.70; P85 3.20 -0.59 17.77; O86 2.80 -0.65 16.28; O87 3.18 0.85 18.28; O88 4.65 -1.17 17.93; H89 0.54 -5.28 17.32; H90 1.70 -5.84 18.52; H91 -0.03 -5.80 18.90; H92 1.09 -3.86 19.99; H93 -0.02 -3.31 18.75; H94 3.00 -3.56 18.43; H95 1.90 -3.11 17.14; H96 1.09 -1.16 18.59; H97 2.35 -1.54 19.75; H98 2.99 1.45 17.31; H99 4.94 -1.81 17.25", "the surface after the step": "Si43 4.02 1.44 13.75; Si46 1.27 -1.30 13.67; Si51 2.20 0.47 14.89; Si56 0.51 2.20 14.96; C81 2.81 -4.43 19.63; C82 2.71 -2.94 19.89; C83 3.19 -2.11 18.71; C84 3.07 -0.60 18.95; P85 3.50 0.42 17.54; O86 2.57 -0.18 16.40; O87 3.39 1.87 17.72; O88 4.98 0.01 17.10; H89 2.20 -4.72 18.77; H90 3.84 -4.73 19.41; H91 2.47 -5.01 20.48; H92 3.29 -2.67 20.78; H93 1.67 -2.67 20.11; H94 4.24 -2.36 18.50; H95 2.62 -2.38 17.81; H96 2.04 -0.34 19.21; H97 3.70 -0.28 19.78; H99 5.08 -0.92 16.85"}}, {"sort": "scission of its O–H bond", "equation": "BuPO₃H₂ → O₂P(OH)Bu* + H*, by O–H scission, opening one of the face's Si–Si bonds", "reacting_bonds": {"where_the_path's_search_began": "with the molecule's H brought to a SiH bonded to three Si, and its O to a SiH bonded to three Si, across the bond between those", "bonds_to_form": ["H98–Si49", "O86–Si52"], "bonds_to_break": ["O87–H98", "Si49–Si52"]}, "outcome": "One saddle was found on the path.", "doubts": ["Some of these results are doubtful; see the notes after them."], "values": [{"quantity": "barrier, from the bound molecule to the highest saddle", "eV": {"r²SCAN+rVV10": 1.05, "HSE06-D3(BJ)": 1.06, "optB88-vdW": 1.1, "rev-vdW-DF2": 1.05, "ωB97M-V": 1.16}, "agreement": "The slab's 5 methods with dispersion span 0.11 eV, or 10% of r²SCAN+rVV10's value."}, {"quantity": "energy of the highest saddle, from the reactants apart", "eV": {"r²SCAN+rVV10": 0.39, "HSE06-D3(BJ)": 0.26, "optB88-vdW": 0.27, "rev-vdW-DF2": 0.4, "ωB97M-V": 0.36}, "agreement": "The slab's 5 methods with dispersion agree on the sign, and span 0.14 eV, or 36% of r²SCAN+rVV10's value."}, {"quantity": "reaction energy with all the products on the surface, from the reactants apart", "eV": {"r²SCAN+rVV10": -1.12, "HSE06-D3(BJ)": -1.14, "optB88-vdW": -1.34, "rev-vdW-DF2": -1.05, "ωB97M-V": -1.3}, "agreement": "The slab's 5 methods with dispersion agree on the sign, and span 0.29 eV, or 26% of r²SCAN+rVV10's value."}], "notes": ["Where two minima follow each other on the path, the saddle between them wasn't located. They can differ in conformation or in bonding.", "HSE06-D3(BJ)'s values are less sure, since the program warned of the saddle (dispersion reference change)."], "states": [{"state": "the saddle", "is": "a saddle", "energy_eV": 0.38, "lengths_Å": {"H98–Si49": 2.46, "O86–Si52": 1.77, "O87–H98": 0.99, "Si49–Si52": 2.98}, "angles_deg": {"O87–H98–Si49": 140, "Si52–Si49–H98": 87, "Si49–Si52–O86": 83}, "imaginary_wavenumber_per_cm": 54, "bonded_neighbours_Å": {"Si49": "H73 1.54, Si48 2.34, Si41 2.34", "Si52": "H76 1.52, O86 1.77, Si44 2.33, Si43 2.36", "O86": "P85 1.51, Si52 1.77", "O87": "H98 0.99, P85 1.56", "H98": "O87 0.99"}, "loewdin_charges_e": {"Si49": -0.16, "Si52": 0.53, "O86": -0.75, "O87": -0.68, "H98": 0.41, "mean of all atoms": 0.04}, "gap_eV": {"r²SCAN+rVV10": 1.6, "HSE06-D3(BJ)": 2.0}, "dipole_e_Å": 0.81}, {"state": "the path's end", "is": "a minimum", "energy_eV": -1.12, "lengths_Å": {"H98–Si49": 1.48, "O86–Si52": 1.67, "O87–H98": 2.9, "Si49–Si52": 4.17}, "bonded_neighbours_Å": {"Si49": "H98 1.48, H73 1.50, Si48 2.34, Si41 2.34", "Si52": "H76 1.49, O86 1.67, Si44 2.35, Si43 2.37", "O86": "P85 1.59, Si52 1.67", "O87": "P85 1.47", "H98": "Si49 1.48"}, "loewdin_charges_e": {"Si49": 0.25, "Si52": 0.7, "O86": -0.77, "O87": -0.83, "H98": -0.1, "mean of all atoms": 0.04}, "gap_eV": {"r²SCAN+rVV10": 1.72, "HSE06-D3(BJ)": 2.16}, "dipole_e_Å": 0.2}], "notes_on_the_results": {"doubts": ["Another proposed path, which might be lower, came to nothing in DFT. The path has a hump, at which no saddle was found."]}}], "rates": {"about": "Rates are by transition-state theory, from each named method's energies on r²SCAN+rVV10's structures, with a value for each temperature. The spread is the range of the methods' logarithms. rev-vdW-DF2 and optB88-vdW are close kin, so their agreement shows little. Gases are ideal, with their translation, rigid rotation, symmetry number and spin. Calculated vibrations are r²SCAN+rVV10's harmonic ones, of the whole molecule and of the surface's light atoms that it engages. A small imaginary one counts as real, and any under 50 cm⁻¹ is raised to that. Estimated vibrations come from a rule of ours, which turns a gas's rigid motions into soft vibrations and is fitted to calculated ones, so their prefactors are only typical ones. On 919 calculated states, most of them outside that fit, it misses the free energy's thermal part by 12% on average (about 13-fold in a rate at 280 °C), and by far more with bulky ligands, so it's shifted to match a like calculated state where there is one. Every site is taken to cover 0.2 nm², to match the calculated one, to ignore its neighbours and to trap each molecule that strikes it while it's empty. Desorption follows from that by detailed balance. “At once” marks a constant over kT/h, about 10¹³ s⁻¹, where this theory fails and no spread is given. A reaction's rate is how fast an unreacted site is converted for good, if that were its only reaction. A product can fall back until its by-product leaves, or until a further step uses it up, which is assumed to take a second. Only the time that a site spends unreacted is counted, so a rate can exceed that step's. The rate includes the wait for a molecule, so it can't exceed the collisions, and methods that all reach that limit may still differ on the barrier. Tunnelling, other conformers and a weakly bound molecule's free gliding are left out, so the spread isn't the whole error. These are single steps on an ideal face, and not rates of growth.", "celsius": [150, 250, 350, 450], "gas_pressure_Pa": 10, "log10_collisions_with_a_site_per_second": [4.3, 4.3, 4.3, 4.2], "the_whole_molecule": {"vibrations": "calculated", "entropy_of_adsorption_J_per_mol_K_at_250_C_and_1_bar": -201, "desorption": {"log10_rate_constant_per_second": {"r²SCAN+rVV10": [11.8, "at once", "at once", "at once"], "rev-vdW-DF2": [12.0, "at once", "at once", "at once"], "optB88-vdW": [9.8, 11.5, 12.6, "at once"], "HSE06-D3(BJ)": [10.2, 11.8, 12.9, "at once"], "ωB97M-V": [10.2, 11.8, 12.9, "at once"], "spread": [2.2, null, null, null]}}, "log10_share_of_sites_taken_if_it_did_not_react": {"r²SCAN+rVV10": [-7.4, -8.8, -9.7, -10.3], "rev-vdW-DF2": [-7.6, -9.0, -9.8, -10.5], "optB88-vdW": [-5.4, -7.2, -8.4, -9.2], "HSE06-D3(BJ)": [-5.8, -7.5, -8.6, -9.4], "ωB97M-V": [-5.9, -7.5, -8.6, -9.4], "spread": [2.2, 1.8, 1.4, 1.3]}}, "reactions": [{"equation": "Si–H* + BuPO₃H₂ → Si–O₂P(OH)Bu* + H₂", "vibrations": "calculated", "over_its_transition_state_from_the_bound_molecule": {"log10_prefactor_per_second_at_250_C": 11.7, "arrhenius_activation_energy_eV_at_250_C": {"r²SCAN+rVV10": 0.69, "rev-vdW-DF2": 0.68, "optB88-vdW": 0.74, "HSE06-D3(BJ)": 0.77, "ωB97M-V": 1.01}, "log10_rate_constant_per_second": {"r²SCAN+rVV10": [3.4, 5.0, 6.1, 6.8], "rev-vdW-DF2": [3.6, 5.1, 6.2, 6.9], "optB88-vdW": [2.8, 4.5, 5.7, 6.5], "HSE06-D3(BJ)": [2.5, 4.2, 5.4, 6.3], "ωB97M-V": [-0.3, 2.0, 3.5, 4.6], "spread": [3.9, 3.1, 2.7, 2.3]}}, "log10_reverse_rate_constant_per_second": {"r²SCAN+rVV10": [-4.8, -2.1, -0.4, 0.9], "rev-vdW-DF2": [-4.9, -2.3, -0.5, 0.8], "optB88-vdW": [-6.0, -3.1, -1.2, 0.2], "HSE06-D3(BJ)": [-4.4, -1.9, -0.1, 1.1], "ωB97M-V": [-7.5, -4.3, -2.2, -0.7], "spread": [3.1, 2.4, 2.1, 1.8]}, "desorption_of_its_by_product": {"log10_prefactor_per_second_at_250_C": 12.3, "log10_rate_constant_per_second": {"r²SCAN+rVV10": [12.7, 12.7, 12.6, 12.5], "rev-vdW-DF2": [12.6, 12.6, 12.5, 12.5], "optB88-vdW": [12.4, 12.4, 12.4, 12.4], "HSE06-D3(BJ)": [12.4, 12.4, 12.4, 12.4], "ωB97M-V": [12.6, 12.6, 12.5, 12.5], "spread": [0.3, 0.3, 0.2, 0.1]}}, "log10_chance_that_a_colliding_molecule_reacts_before_it_leaves": {"r²SCAN+rVV10": [-8.3, -8.1, -7.9, -7.7], "rev-vdW-DF2": [-8.4, -8.1, -7.9, -7.7], "optB88-vdW": [-6.9, -7.0, -6.9, -6.9], "HSE06-D3(BJ)": [-7.7, -7.6, -7.4, -7.3], "ωB97M-V": [-10.5, -9.9, -9.4, -9.0], "spread": [3.6, 2.9, 2.5, 2.1]}, "log10_rate_per_site_per_second_if_it_were_the_only_reaction": {"r²SCAN+rVV10": [-4.0, -3.8, -3.6, -3.5], "rev-vdW-DF2": [-4.1, -3.8, -3.7, -3.5], "optB88-vdW": [-2.6, -2.7, -2.7, -2.7], "HSE06-D3(BJ)": [-3.3, -3.3, -3.2, -3.1], "ωB97M-V": [-6.2, -5.6, -5.1, -4.8], "spread": [3.6, 2.9, 2.4, 2.1]}}, {"equation": "BuPO₃H₂ → O₂P(OH)Bu* + H*, by O–H scission, opening one of the face's Si–Si bonds", "note": "By r²SCAN+rVV10 at 350 °C its product mostly falls back, so its rate rests on the assumed further step, and would be higher if that is quicker.", "vibrations": "calculated and estimated", "over_its_transition_state_from_the_bound_molecule": {"log10_prefactor_per_second_at_250_C": 11.9, "log10_rate_constant_per_second": {"r²SCAN+rVV10": [-0.3, 2.0, 3.6, 4.8], "rev-vdW-DF2": [-0.3, 2.0, 3.6, 4.8], "optB88-vdW": [-0.9, 1.6, 3.2, 4.4], "HSE06-D3(BJ)": [-0.4, 2.0, 3.6, 4.7], "ωB97M-V": [-1.5, 1.0, 2.8, 4.0], "spread": [1.2, 1.0, 0.8, 0.8]}}, "log10_rate_per_site_per_second_if_it_were_the_only_reaction": {"r²SCAN+rVV10": [-7.7, -6.8, -6.7, -7.8], "rev-vdW-DF2": [-7.9, -7.0, -7.2, -8.3], "optB88-vdW": [-6.3, -5.6, -5.3, -6.3], "HSE06-D3(BJ)": [-6.2, -5.6, -6.5, -7.7], "ωB97M-V": [-7.4, -6.5, -5.9, -6.6], "spread": [1.7, 1.4, 1.9, 2.0]}}]}, "run_times": ["placing of the adsorbate's starts, by geometry alone: 3 s on 4 vCPUs (Intel Xeon).", "relaxations with a learned potential, and not DFT, 2 runs (99 atoms): 1 to 15 s each on one shared H100.", "anneals by molecular dynamics, and relaxations with a learned potential, and not DFT, 3 runs (97 to 99 atoms): 21 to 41 s each on one shared H100.", "search for poses with the learned potential PET-MAD-S 1.6.0 and D3 (99 atoms): 885 s on 16 vCPUs (Intel Xeon).", "r²SCAN+rVV10 relaxation, with the learned potential PET-MAD choosing the steps, 14 runs (80 to 99 atoms): 36 to 172 s each on 16 vCPUs (AMD EPYC, Intel Xeon).", "r²SCAN+rVV10 single point, with a search for lower electronic states, 17 runs (80 to 99 atoms): 47 to 281 s each on 16 vCPUs (AMD EPYC, Intel Xeon).", "r²SCAN+rVV10 relaxation of a molecule in the DFT code, with the learned potential PET-MAD choosing the steps, 2 runs (2 to 19 atoms): 10 to 27 s each on 8 vCPUs (AMD EPYC).", "r²SCAN+rVV10 single point of a molecule in the DFT code, with a search for lower electronic states, 2 runs (2 to 19 atoms): 38 to 57 s each on 8 vCPUs (AMD EPYC, Intel Xeon).", "search for the step's paths with the learned potential PET-MAD and D3(BJ), 2 runs (99 atoms): 2,094 to 2,784 s each on 32 vCPUs (AMD EPYC).", "first guesses at the step's saddles with the learned potential PET-MAD and D3(BJ), 2 runs (99 atoms): 213 to 214 s each on 16 vCPUs (AMD EPYC).", "searches for saddles and their ends with a learned potential, and not DFT, 6 runs (99 atoms): 23 to 157 s each on one shared H100.", "turning groups about their bonds, with no energies, 2 runs: 2 s each on 4 vCPUs (AMD EPYC).", "checks of the proposed structures with the learned potential PET-MAD and D3(BJ), 2 runs (99 atoms): 92 to 166 s each on 8 vCPUs (AMD EPYC).", "r²SCAN+rVV10 search for saddles and their ends in the DFT code, with the learned potential PET-MAD choosing the steps, 2 runs (99 atoms): 1,317 to 14,664 s each on 32 vCPUs (AMD EPYC, Intel Xeon).", "rev-vdW-DF2 single point of a molecule in the DFT code, with a search for lower electronic states, 2 runs (2 to 19 atoms): 21 to 38 s each on 8 vCPUs (AMD EPYC, Intel Xeon).", "optB88-vdW single point of a molecule in the DFT code, with a search for lower electronic states, 2 runs (2 to 19 atoms): 32 to 37 s each on 8 vCPUs (AMD EPYC, Intel Xeon).", "HSE06-D3(BJ) single point of a molecule in the DFT code, with a search for lower electronic states (19 atoms): 14 s on one H200.", "ωB97M-V single point of a molecule in the DFT code, with a search for lower electronic states (19 atoms): 15 s on one H200.", "HSE06-D3(BJ) single point of a molecule in the DFT code, with a search for lower electronic states (2 atoms): 12 s on 8 vCPUs (AMD EPYC).", "ωB97M-V single point of a molecule in the DFT code, with a search for lower electronic states (2 atoms): 105 s on 8 vCPUs (Intel Xeon).", "rev-vdW-DF2 single point, with a search for lower electronic states, 3 runs (80 to 99 atoms): 52 to 103 s each on 16 vCPUs (AMD EPYC, Intel Xeon).", "optB88-vdW single point, with a search for lower electronic states, 3 runs (80 to 99 atoms): 40 to 194 s each on 16 vCPUs (AMD EPYC, Intel Xeon).", "HSE06-D3(BJ) single point, with a search for lower electronic states (80 atoms): 13 s on one H200.", "ωB97M-V single point, with a search for lower electronic states (80 atoms): 46 s on one H200.", "rev-vdW-DF2 single points on 4 structures in the DFT code, with a search for lower electronic states (99 atoms): 221 s on 16 vCPUs (AMD EPYC).", "optB88-vdW single points on 4 structures in the DFT code, with a search for lower electronic states (99 atoms): 196 s on 16 vCPUs (AMD EPYC).", "HSE06-D3(BJ) single points on 4 structures in the DFT code, with a search for lower electronic states (99 atoms): 72 s on one H100.", "ωB97M-V single points on 4 structures in the DFT code, with a search for lower electronic states (99 atoms): 190 s on one H100.", "rev-vdW-DF2 single points on 3 structures in the DFT code, with a search for lower electronic states (99 atoms): 216 s on 16 vCPUs (AMD EPYC).", "optB88-vdW single points on 3 structures in the DFT code, with a search for lower electronic states (99 atoms): 180 s on 16 vCPUs (AMD EPYC).", "HSE06-D3(BJ) single points on 3 structures in the DFT code, with a search for lower electronic states (99 atoms): 1,500 s on 16 vCPUs (Intel Xeon).", "ωB97M-V single points on 3 structures in the DFT code, with a search for lower electronic states (99 atoms): 4,155 s on 16 vCPUs (AMD EPYC).", "r²SCAN+rVV10 force constants by finite differences in the DFT code, 17 runs (80 to 99 atoms): 300 to 1,869 s each on 16 vCPUs (AMD EPYC, Intel Xeon).", "r²SCAN+rVV10 force constants by finite differences in the DFT code, 2 runs (2 to 19 atoms): 80 to 606 s each on 8 vCPUs (AMD EPYC, Intel Xeon).", "HSE06-D3(BJ) single point, with a search for lower electronic states, 2 runs (97 to 99 atoms): 608 to 674 s each on 16 vCPUs (Intel Xeon).", "ωB97M-V single point, with a search for lower electronic states, 2 runs (97 to 99 atoms): 1,220 to 2,627 s each on 16 vCPUs (AMD EPYC, Intel Xeon)."]}